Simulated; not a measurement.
{"title": "First ligand exchange, on hydroxylated monoclinic HfO₂(-111), with 2.3 terminal OH and 2.3 bridging OH per nm²: Hf(NEtMe)₄ binds at O–H and loses NEtMe as HNEtMe", "sort": "first ligand exchange", "process": "Steps of this sort occur in a precursor's half-cycle of atomic layer deposition. These molecules and this surface are one of many combinations that were calculated for comparison, and need not be a working process.", "equation": "O–H* + Hf(NEtMe)₄ → O–Hf(NEtMe)₃* + HNEtMe", "notation": "A star marks what is bound to the surface. NEtMe is ethylmethylamido.", "surface": "hydroxylated monoclinic HfO₂(-111), with 2.3 terminal OH and 2.3 bridging OH per nm²", "molecules": ["Hf(NEtMe)₄, tetrakis(ethylmethylamido)hafnium (TEMAH)", "HNEtMe, ethylmethylamine"], "series": [{"series": "on several surfaces: Hf(NEtMe)₄ binds at X–H and loses NEtMe as HNEtMe", "what_changes": "the surface", "here": "hydroxylated monoclinic HfO₂(-111), with 2.3 terminal OH and 2.3 bridging OH per nm²"}, {"series": "on hydroxylated monoclinic HfO₂(-111), with 2.3 terminal OH and 2.3 bridging OH per nm²: M(NEtMe)₄ binds at O–H and loses NEtMe as HNEtMe", "what_changes": "the central atom M", "here": "Hf"}, {"series": "on hydroxylated monoclinic HfO₂(-111), with 2.3 terminal OH and 2.3 bridging OH per nm²: HfL₄ binds at O–H and loses L as HL", "what_changes": "the ligand L", "here": "NEtMe"}, {"series": "on hydroxylated monoclinic HfO₂(-111), with 2.3 terminal OH and 2.3 bridging OH per nm²: Hf(NEtMe)₄ loses one NEtMe after another, the first as it arrives from the gas", "what_changes": "the number of ligands already lost", "here": 0}], "method": {"slab": "The slab was cut from the bulk crystal, with 3 trilayers, of which the lowest is held. Water was split on it, at places that were sought with the learned potential PET-MAD and ranked in r²SCAN+rVV10. Its back has the same ending, which is held too. The cell has r²SCAN+rVV10's own lattice constants. A terminal OH can lean over to bridge two Hf at almost no change of energy, so an adsorbate can move it. On the like face of ZrO₂ every OH is bridging. For this record DFT relaxed all but the 45 held atoms of the slab's 126 (Hf₃₆H₁₂O₇₈), in a periodic cell of 11.87 by 12.09 Å at 114° (1.31 nm²) that is 32.5 Å high.", "dft": "Plane-wave PAW DFT in our DFT code, with a cutoff of 540 eV (around which the plane waves fade out), the Γ point alone, Gaussian smearing of 0.01 eV and a dipole correction. Each gas is one molecule in a box, at the same cutoff. Structures were converged on r²SCAN+rVV10's own forces, to 0.03 eV/Å unless a doubt says otherwise, by our optimiser, in which a learned potential only chooses the next point. Each energy is then a single point with a search for lower electronic states, magnetic ones included. The values in HSE06-D3(BJ), rev-vdW-DF2, RPBE and ωB97M-V are such single points on r²SCAN+rVV10's structures, and not those methods' own minima or saddles. RPBE has no dispersion term, so can put a state that dispersion binds, as it does a large adsorbed molecule, far too high.", "search": "Paths were searched with the potential PET-MAD (PET-MAD-S 1.6, learned from r²SCAN without spin), with D3(BJ) added. From 26 choices of reacting atoms it relaxed 308 poses with the bonds half made, tried to climb from 38 of them to saddles, and drove the bonds from 20 other starts, and found 43 paths, repeats included. The choices were of these sorts: at an OH bonded to one Hf, with that group's own hydrogen; at an OH bonded to two Hf, with that group's own hydrogen; at an OH bonded to two Hf, with the proton of a neighbour, an OH bonded to one Hf; at an OH bonded to one Hf, with the proton of a neighbour, an OH bonded to two Hf; at an O atom bonded to three Hf, with the proton of a neighbour, an OH bonded to two Hf; at an O atom bonded to three Hf, with the proton of a neighbour, an OH bonded to one Hf; at an OH bonded to one Hf, with that group's own hydrogen, from a start that also touches an O atom bonded to three Hf; at an OH bonded to two Hf, with that group's own hydrogen, from a start that also touches an OH bonded to one Hf; and 2 more. A second learned potential made 192 further searches for saddles and relaxed 200 poses of the adsorbed gas. 7 of the lowest paths were then tried in DFT. The record gives one that runs downhill from the gas if there is one, and otherwise the lowest, preferring those without side reactions. Each saddle has a negative curvature in DFT, and was followed down on both sides. A lower path, or another reaction altogether, may exist. Any barrier between the gas and the path's start wasn't searched for in DFT.", "zero_point_terms": "They are harmonic, from the vibrations of 18 atoms at and around the reacting bonds, with all the others held. Each is for r²SCAN+rVV10's own states, and needn't suit a method whose value is between others. None is given for a value whose free molecule isn't wholly among those atoms.", "warnings": "The optimiser's points go through the program's interface for dynamics, which can warn of a trajectory's energy whenever the search jumps to an unrelated structure. A real change of electronic state at a given structure shows against its single point, and is then listed as a doubt."}, "known_errors": ["This sort of step missed our check against measurements. Against 4 measured apparent activation energies, of silanes with silica's OH and of water with Al–CH₃, with zero-point terms added, r²SCAN+rVV10 was off by 0.27 eV on average (31% of their mean size), and too low in 2. On the same structures the error was 0.26 eV (30%) in HSE06-D3(BJ), 0.28 eV (33%) in rev-vdW-DF2, 0.48 eV (56%) in RPBE. Of 5 differences over 0.3 eV between those cases, r²SCAN+rVV10 had the right sign in 3, and was off by 0.45 eV (55%) on average. One reference was measured in supercritical CO₂, and one is our slope through two measured rates. No barrier of a metal precursor, or on a nitride, was checked. As a rough test of energies, one molecule's ligand exchanges in r²SCAN+rVV10 released this share of a whole cycle's measured heat, which includes the film's condensation: 72% for Al₂O₃.", "In 97 random steps of this kind, searched with one potential, a second search with twice the tries found a path more than 0.1 eV lower, or one with no barrier, in 16, where barriers averaged 0.9 eV. Three slower ones hadn't ended, and neither search can find a mechanism that wasn't among its routes.", "On our structures, mostly of non-metals, VASP's single points repeated 133 of r²SCAN+rVV10's barriers to 0.008 eV on average (1% of their mean size), and 159 reaction energies to 0.012 eV (1%). A finer k-mesh moved such values by under 0.01 eV on average (under 1%), and by 0.17 eV at most.", "Energies are electronic ones, extrapolated to no smearing, with no zero-point, thermal or entropy terms and no spin–orbit coupling. They hold for this slab and coverage, and the slab's size wasn't varied for this case."], "doubts": ["Some of these results are doubtful; see the notes after them."], "reacting_bonds": {"site_and_mechanism": "at an OH bonded to one Hf, with that group's own hydrogen, from a start that also touches an O atom bonded to three Hf", "bonds_to_form": ["H124–N130", "Hf127–O121"], "bonds_to_break": ["O121–H124"], "pairs_that_the_search_drew_together": ["Hf127–O109"], "bonds_free_to_break_or_stay": ["Hf127–N130"]}, "outcome": "One saddle was found on the path.", "values": [{"quantity": "barrier", "definition": "The energy of the saddle less that of the path's start.", "eV": {"r²SCAN+rVV10": 0.18, "HSE06-D3(BJ)": 0.19, "rev-vdW-DF2": 0.17, "RPBE": 0.21, "ωB97M-V": 0.28}, "agreement": "The slab's 4 methods with dispersion span 0.11 eV, or 61% of r²SCAN+rVV10's value.", "zero_point_term_to_add_eV": {"r²SCAN+rVV10": -0.09}}, {"quantity": "saddle's energy from the gas", "definition": "The energy of the saddle less that of the reactants apart. It's negative where the saddle lies below the gas's level.", "eV": {"r²SCAN+rVV10": -2.46, "HSE06-D3(BJ)": -2.57, "rev-vdW-DF2": -1.75, "RPBE": 1.73, "ωB97M-V": -2.63}, "agreement": "The slab's 4 methods with dispersion agree on the sign, and span 0.88 eV, or 36% of r²SCAN+rVV10's value. RPBE, without dispersion, has the opposite sign to r²SCAN+rVV10."}, {"quantity": "reverse barrier", "definition": "The energy of the saddle less that of the path's end.", "eV": {"r²SCAN+rVV10": 0.78, "HSE06-D3(BJ)": 0.79, "rev-vdW-DF2": 0.76, "RPBE": 0.86, "ωB97M-V": 0.87}, "agreement": "The slab's 4 methods with dispersion span 0.11 eV, or 14% of r²SCAN+rVV10's value.", "zero_point_term_to_add_eV": {"r²SCAN+rVV10": -0.16}}, {"quantity": "largest rise", "definition": "Each method's own largest rise from one state to a later one, between the reactants and the products, among the states that it calculated. In r²SCAN+rVV10 it's from the path's start to the saddle.", "eV": {"r²SCAN+rVV10": 0.18, "HSE06-D3(BJ)": 0.19, "rev-vdW-DF2": 0.17, "RPBE": 1.73, "ωB97M-V": 0.28}, "agreement": "The slab's 4 methods with dispersion span 0.11 eV, or 61% of r²SCAN+rVV10's value.", "zero_point_term_to_add_eV": {"r²SCAN+rVV10": -0.09}}, {"quantity": "adsorption energy", "definition": "The energy of the path's start less that of the reactants apart. It's negative where the gas binds, before it reacts. Only places near the reacting sites were searched.", "eV": {"r²SCAN+rVV10": -2.64, "HSE06-D3(BJ)": -2.75, "rev-vdW-DF2": -1.92, "RPBE": 1.52, "ωB97M-V": -2.91}, "agreement": "The slab's 4 methods with dispersion agree on the sign, and span 0.99 eV, or 38% of r²SCAN+rVV10's value. RPBE, without dispersion, has the opposite sign to r²SCAN+rVV10."}, {"quantity": "reaction energy", "definition": "The energy of the products apart less that of the reactants apart. It's negative where the step releases energy. The surface after was relaxed from this path's end, and may not be in its lowest form.", "eV": {"r²SCAN+rVV10": -3.3, "HSE06-D3(BJ)": -3.47, "rev-vdW-DF2": -2.71, "RPBE": -0.54, "ωB97M-V": -3.47}, "agreement": "The slab's 4 methods with dispersion agree on the sign, and span 0.76 eV, or 23% of r²SCAN+rVV10's value. RPBE, without dispersion, has the same sign as r²SCAN+rVV10."}, {"quantity": "reaction energy to the lowest product found", "definition": "The same equation's energy, to the lowest product of a separate search over sites and conformers, which a learned potential proposed and DFT relaxed. No path to that product was calculated. This case's series take this value. Its route or site, before it relaxed: at an O atom bonded to three Hf, with the proton of a neighbour, an OH bonded to one Hf. In it O109 is bonded to Hf100, Hf127, Hf107 and Hf97; O121 is bonded to Hf127 and Hf97; Hf127 is bonded to O121, N166, N154, O109, N130 and C155.", "eV": {"r²SCAN+rVV10": -3.36, "HSE06-D3(BJ)": -3.53, "rev-vdW-DF2": -2.78, "RPBE": -0.6, "ωB97M-V": -3.53}, "agreement": "The slab's 4 methods with dispersion agree on the sign, and span 0.75 eV, or 22% of r²SCAN+rVV10's value. RPBE, without dispersion, has the same sign as r²SCAN+rVV10."}, {"quantity": "reaction energy before anything leaves", "definition": "The energy of the path's end less that of the reactants apart.", "eV": {"r²SCAN+rVV10": -3.24, "HSE06-D3(BJ)": -3.35, "rev-vdW-DF2": -2.51, "RPBE": 0.87, "ωB97M-V": -3.5}, "agreement": "The slab's 4 methods with dispersion agree on the sign, and span 0.99 eV, or 31% of r²SCAN+rVV10's value. RPBE, without dispersion, has the opposite sign to r²SCAN+rVV10."}, {"quantity": "desorption energy of what leaves", "definition": "The energy of the products apart less that of the path's end. It includes the surface's relaxation afterwards, and no barrier to it was searched for.", "eV": {"r²SCAN+rVV10": -0.05, "HSE06-D3(BJ)": -0.12, "rev-vdW-DF2": -0.19, "RPBE": -1.42, "ωB97M-V": 0.03}, "agreement": "The slab's 4 methods with dispersion lie on both sides of zero, and span 0.22 eV. RPBE, without dispersion, has the same sign as r²SCAN+rVV10."}], "rate_constants": {"about": "log₁₀ of rates in s⁻¹ over one saddle at one site, by harmonic transition-state theory. Each takes its method's energies, and r²SCAN+rVV10's quantum vibrations of the atoms that the zero-point terms cover, with those under 50 cm⁻¹ raised to that. The spread is that of the methods with dispersion. It isn't the whole error, since tunnelling, other paths, anharmonic motion and the other atoms' entropy are left out. None is given where a barrier is too low for the theory, or from a molecule that the method binds by under 3kT. They haven't been checked against measurements, and aren't rates of growth or etching.", "tables": [{"of": "From the path's start over the saddle. The molecule can desorb instead, so this doesn't rank gases by how readily they react.", "rates": [{"celsius": 100, "log10_per_second": {"r²SCAN+rVV10": 11.4, "HSE06-D3(BJ)": 11.3, "rev-vdW-DF2": 11.6, "RPBE": null, "ωB97M-V": 10.1}, "spread_in_decades": 1.5}, {"celsius": 200, "log10_per_second": {"r²SCAN+rVV10": 11.7, "HSE06-D3(BJ)": 11.6, "rev-vdW-DF2": 11.8, "RPBE": null, "ωB97M-V": 10.6}, "spread_in_decades": 1.2}, {"celsius": 300, "log10_per_second": {"r²SCAN+rVV10": 11.8, "HSE06-D3(BJ)": 11.8, "rev-vdW-DF2": 12.0, "RPBE": null, "ωB97M-V": 11.0}, "spread_in_decades": 1.0}, {"celsius": 400, "log10_per_second": {"r²SCAN+rVV10": 12.0, "HSE06-D3(BJ)": 11.9, "rev-vdW-DF2": 12.1, "RPBE": null, "ωB97M-V": 11.3}, "spread_in_decades": 0.8}]}]}, "notes": ["In the potential, 1 of the 43 paths that were found reached the product with no saddle."], "states": {"about": "All of these are r²SCAN+rVV10's, unless a key names another method. An atom's number is its place in the cell, and a bonded neighbour is any atom within about 1.3 times the sum of the covalent radii, which at a saddle can be a mere contact. Energies count from the surface before the step, with any arriving gas far away. An imaginary wavenumber is from DFT's curvature along a direction that the optimiser's model gave, so its size is a lower limit. Stiff vibrations are the harmonic ones above 1300 cm⁻¹, of the atoms around the reacting bonds alone. A slab's gap and edges are those of the whole thin slab at its k-points, surface states and underside included, so they aren't the material's own. Where a molecule has no bound empty level, its LUMO is a state of its box. The dipole is the whole cell's, and is positive where its positive end is on top.", "in_order": [{"state": "the surface before the step", "is": "a minimum", "lengths_Å": {"O121–H124": 0.96}, "stiff_vibrations_per_cm": [3841], "bonded_neighbours_Å": {"O109": "Hf107 2.16, Hf100 2.16, Hf97 2.19", "O121": "H124 0.96, Hf97 2.03", "H124": "O121 0.96"}, "bader_charges_e": {"O109": -1.38, "O121": -1.25, "H124": 0.57}, "gap_eV": {"r²SCAN+rVV10": 4.86, "HSE06-D3(BJ)": 5.98}, "band_edges_from_the_vacuum_eV": {"r²SCAN+rVV10": {"highest_filled": -7.01, "lowest_empty": -2.15}, "HSE06-D3(BJ)": {"highest_filled": -7.74, "lowest_empty": -1.76}}, "dipole_e_Å": 0.01}, {"state": "the arriving gas", "is": "a molecule of HfC₁₂H₃₂N₄", "lengths_Å": {"Hf127–N130": 2.04}, "bonded_neighbours_Å": {"Hf127": "N142 2.03, N130 2.04, N166 2.05, N154 2.05", "N130": "C131 1.45, C129 1.45, Hf127 2.04"}, "bader_charges_e": {"Hf127": 2.41, "N130": -1.27}, "homo_lumo_gap_eV": {"r²SCAN+rVV10": 4.32, "HSE06-D3(BJ)": 4.78}}, {"state": "the path's start", "is": "a minimum", "energy_eV": -2.64, "lengths_Å": {"H124–N130": 2.37, "Hf127–O121": 2.24, "O121–H124": 0.96, "Hf127–O109": 2.43, "Hf127–N130": 2.1}, "bonded_neighbours_Å": {"O109": "Hf107 2.19, Hf97 2.22, Hf100 2.23, Hf127 2.43", "O121": "H124 0.96, Hf97 2.13, Hf127 2.24", "H124": "O121 0.96", "Hf127": "N142 2.08, N130 2.10, N166 2.22, N154 2.24, O121 2.24, O109 2.43, C167 2.82", "N130": "C131 1.45, C129 1.45, Hf127 2.10"}, "bader_charges_e": {"O109": -1.39, "O121": -1.29, "H124": 0.58, "Hf127": 2.53, "N130": -1.24, "sum over the atoms from the gas": 0.11}, "gap_eV": {"r²SCAN+rVV10": 2.9, "HSE06-D3(BJ)": 3.86}, "dipole_e_Å": 0.32, "other_bonds_since_the_reactants": "Hf100–N154 and Hf107–N166 formed"}, {"state": "the saddle", "is": "a saddle", "energy_eV": -2.46, "lengths_Å": {"H124–N130": 1.45, "Hf127–O121": 2.18, "O121–H124": 1.09, "Hf127–O109": 2.3, "Hf127–N130": 2.26}, "angles_deg": {"O121–H124–N130": 138, "Hf127–N130–H124": 71, "H124–O121–Hf127": 80, "N130–Hf127–O121": 65}, "imaginary_wavenumber_per_cm": 398, "bonded_neighbours_Å": {"O109": "Hf107 2.20, Hf100 2.23, Hf97 2.27, Hf127 2.30", "O121": "H124 1.09, Hf97 2.08, Hf127 2.18", "H124": "O121 1.09, Hf127 2.26", "Hf127": "N142 2.09, N154 2.20, N166 2.22, N130 2.26, O121 2.18, O109 2.30, H124 2.26, C167 2.82", "N130": "C131 1.46, C129 1.47, Hf127 2.26"}, "bader_charges_e": {"O109": -1.39, "O121": -1.33, "H124": 0.58, "Hf127": 2.53, "N130": -1.23}, "gap_eV": {"r²SCAN+rVV10": 3.12, "HSE06-D3(BJ)": 4.09}, "dipole_e_Å": 0.44, "other_bonds_since_the_reactants": "Hf100–N154 and Hf107–N166 formed"}, {"state": "the path's end", "is": "a minimum", "energy_eV": -3.24, "lengths_Å": {"H124–N130": 1.02, "Hf127–O121": 2.01, "O121–H124": 2.06, "Hf127–O109": 2.21, "Hf127–N130": 2.6}, "bonded_neighbours_Å": {"O109": "Hf107 2.18, Hf127 2.21, Hf100 2.23, Hf97 2.31", "O121": "Hf127 2.01, Hf97 2.02", "H124": "N130 1.02", "Hf127": "O121 2.01, O109 2.21, N142 2.12, N154 2.20, N166 2.21, N130 2.60, C167 2.81", "N130": "H124 1.02, C131 1.47, C129 1.48, Hf127 2.60"}, "bader_charges_e": {"O109": -1.39, "O121": -1.31, "H124": 0.39, "Hf127": 2.54, "N130": -1.08}, "gap_eV": {"r²SCAN+rVV10": 3.14, "HSE06-D3(BJ)": 4.09}, "dipole_e_Å": 0.72, "other_bonds_since_the_reactants": "Hf100–N154 and Hf107–N166 formed"}, {"state": "the surface after the step", "is": "a minimum", "lengths_Å": {"Hf127–O121": 1.91, "Hf127–O109": 2.19}, "bonded_neighbours_Å": {"O109": "Hf127 2.19, Hf107 2.21, Hf100 2.21, Hf97 2.28", "O121": "Hf127 1.91, Hf97 2.05", "Hf127": "O121 1.91, O109 2.19, N142 2.07, N154 2.17, N166 2.18, C155 2.70, C167 2.85"}, "bader_charges_e": {"O109": -1.4, "O121": -1.28, "Hf127": 2.5}, "gap_eV": {"r²SCAN+rVV10": 3.41, "HSE06-D3(BJ)": 4.39}, "band_edges_from_the_vacuum_eV": {"r²SCAN+rVV10": {"highest_filled": -4.93, "lowest_empty": -1.53}, "HSE06-D3(BJ)": {"highest_filled": -5.54, "lowest_empty": -1.16}}, "dipole_e_Å": 0.49, "other_bonds_since_the_reactants": "Hf100–N154 and Hf107–N166 formed"}, {"state": "the leaving gas", "is": "a molecule of C₃H₉N", "lengths_Å": {"H124–N130": 1.01}, "bonded_neighbours_Å": {"H124": "N130 1.01", "N130": "H124 1.01, C131 1.45, C129 1.45"}, "bader_charges_e": {"H124": 0.33, "N130": -1.03}, "homo_lumo_gap_eV": {"r²SCAN+rVV10": 5.15, "HSE06-D3(BJ)": 5.6}}]}, "structures": {"about": "Positions in Å of the reacting groups and the atoms that hold them, with the vacuum along +z. The slab is periodic in its plane, so two bonded atoms may be printed a cell apart. The minima and saddles are r²SCAN+rVV10's.", "the path's start": "Hf97 -3.60 9.31 14.74; Hf100 -1.13 6.87 15.06; Hf107 -0.65 10.93 15.23; O109 -1.57 8.99 15.59; O121 -3.71 8.72 16.78; H124 -4.50 8.94 17.29; Hf127 -1.85 8.98 18.00; C128 -5.93 8.61 19.24; C129 -4.54 7.99 19.43; N130 -3.42 8.92 19.40; C131 -3.49 9.84 20.52; H132 -6.18 9.31 20.03; H133 -6.03 9.16 18.29; H134 -6.70 7.83 19.23; H135 -4.40 7.21 18.69; H136 -4.55 7.47 20.41; H137 -2.57 10.41 20.60; H138 -4.32 10.55 20.43; H139 -3.63 9.30 21.48; C140 -0.42 9.21 22.15; C141 -0.76 8.35 20.93; N142 -0.56 8.99 19.64; C143 0.83 9.37 19.48; H144 -1.01 10.13 22.17; H145 0.63 9.48 22.18; H146 -0.64 8.65 23.07; H147 -0.14 7.44 20.99; H148 -1.80 8.02 21.00; H149 1.11 10.25 20.08; H150 1.07 9.59 18.44; H151 1.50 8.55 19.79; C152 -1.48 4.58 18.31; C153 -2.01 6.01 18.17; N154 -1.13 6.94 17.41; C155 0.24 6.79 17.94; H156 -0.75 4.48 19.12; H157 -0.95 4.26 17.41; H158 -2.30 3.89 18.50; H159 -2.98 5.98 17.68; H160 -2.16 6.39 19.19; H161 0.87 7.60 17.57; H162 0.69 5.86 17.62; H163 0.25 6.83 19.03; C164 -0.65 12.35 19.59; C165 -0.37 11.98 18.14; N166 -1.33 11.07 17.48; C167 -2.68 11.66 17.70; H168 -1.55 12.95 19.71; H169 0.19 12.94 19.97; H170 -0.74 11.45 20.21; H171 0.63 11.57 18.06; H172 -0.35 12.92 17.56; H173 -2.66 12.74 17.53; H174 -3.05 11.49 18.71; H175 -3.43 11.25 17.02", "the saddle": "Hf97 -3.63 9.30 14.77; Hf100 -1.12 6.85 15.03; Hf107 -0.64 10.93 15.21; O109 -1.55 8.97 15.60; O121 -3.78 8.75 16.76; H124 -4.16 9.02 17.74; Hf127 -1.91 8.93 17.88; C128 -6.11 7.94 19.28; C129 -4.61 7.67 19.34; N130 -3.78 8.87 19.14; C131 -4.00 9.81 20.23; H132 -6.45 8.60 20.07; H133 -6.38 8.40 18.32; H134 -6.67 7.00 19.37; H135 -4.36 6.93 18.58; H136 -4.36 7.21 20.31; H137 -3.14 10.48 20.35; H138 -4.89 10.43 20.09; H139 -4.12 9.29 21.19; C140 -1.11 9.21 22.20; C141 -1.26 8.33 20.96; N142 -0.89 8.96 19.70; C143 0.51 9.35 19.74; H144 -1.70 10.13 22.11; H145 -0.07 9.49 22.38; H146 -1.47 8.68 23.08; H147 -0.65 7.43 21.12; H148 -2.30 7.99 20.89; H149 0.69 10.24 20.36; H150 0.89 9.57 18.74; H151 1.14 8.55 20.15; C152 -1.28 4.62 18.38; C153 -1.88 6.01 18.18; N154 -1.06 6.95 17.39; C155 0.32 6.94 17.92; H156 -0.45 4.63 19.08; H157 -0.87 4.23 17.44; H158 -2.04 3.93 18.74; H159 -2.84 5.91 17.69; H160 -2.06 6.43 19.19; H161 0.87 7.81 17.56; H162 0.86 6.05 17.60; H163 0.31 6.97 19.01; C164 -0.78 12.33 19.58; C165 -0.40 11.92 18.16; N166 -1.36 11.03 17.45; C167 -2.70 11.62 17.65; H168 -1.61 13.03 19.60; H169 0.08 12.82 20.04; H170 -1.05 11.46 20.18; H171 0.58 11.46 18.16; H172 -0.30 12.84 17.57; H173 -2.67 12.70 17.50; H174 -3.09 11.44 18.65; H175 -3.44 11.23 16.94", "the path's end": "Hf97 -3.64 9.29 14.82; Hf100 -1.11 6.84 15.02; Hf107 -0.64 10.94 15.21; O109 -1.49 8.97 15.60; O121 -3.74 8.72 16.76; H124 -4.49 9.60 18.47; Hf127 -2.00 8.92 17.75; C128 -6.42 8.09 19.26; C129 -4.92 7.86 19.36; N130 -4.11 9.09 19.27; C131 -4.25 9.93 20.47; H132 -6.81 8.70 20.08; H133 -6.67 8.60 18.32; H134 -6.96 7.14 19.28; H135 -4.62 7.20 18.55; H136 -4.67 7.36 20.30; H137 -3.49 10.70 20.48; H138 -5.24 10.40 20.53; H139 -4.12 9.31 21.36; C140 -1.34 9.10 22.18; C141 -1.52 8.26 20.92; N142 -1.13 8.89 19.68; C143 0.28 9.25 19.73; H144 -1.86 10.06 22.09; H145 -0.29 9.31 22.38; H146 -1.74 8.58 23.05; H147 -0.93 7.33 21.06; H148 -2.56 7.94 20.84; H149 0.48 10.13 20.35; H150 0.68 9.46 18.74; H151 0.90 8.43 20.14; C152 -1.58 4.63 18.38; C153 -2.09 6.04 18.12; N154 -1.17 6.92 17.37; C155 0.17 6.82 17.96; H156 -0.85 4.60 19.19; H157 -1.06 4.22 17.51; H158 -2.41 3.97 18.64; H159 -3.03 5.98 17.57; H160 -2.31 6.49 19.11; H161 0.81 7.63 17.61; H162 0.66 5.89 17.68; H163 0.11 6.87 19.05; C164 -0.79 12.29 19.58; C165 -0.41 11.88 18.16; N166 -1.39 11.02 17.44; C167 -2.72 11.64 17.66; H168 -1.57 13.05 19.59; H169 0.09 12.71 20.07; H170 -1.14 11.43 20.16; H171 0.55 11.38 18.16; H172 -0.27 12.80 17.57; H173 -2.68 12.72 17.52; H174 -3.07 11.46 18.69; H175 -3.49 11.26 16.98"}, "notes_on_the_results": {"doubts": ["The products apart lie below the path's end, so the surface or the molecule has rearranged, and the desorption energy is no plain binding energy.", "Another proposed path, which might be lower, came to nothing in DFT. The path has a hump, at which no saddle was found."]}, "run_times": ["search for the step's paths with the learned potential PET-MAD and D3(BJ) (175 atoms): 9,912 s on 16 vCPUs (Intel Xeon).", "first guesses at the step's saddles with the learned potential PET-MAD and D3(BJ) (175 atoms): 739 s on 16 vCPUs (Intel Xeon).", "searches for saddles and their ends with a learned potential, and not DFT, 3 runs (175 atoms): 36 to 611 s each on one shared H100.", "turning groups about their bonds, with no energies: 3 s on 4 vCPUs (AMD EPYC).", "relaxations with a learned potential, and not DFT, 2 runs (162 to 175 atoms): 63 to 66 s each on one shared H100.", "checks of the proposed structures with the learned potential PET-MAD and D3(BJ), 2 runs (175 atoms): 88 to 651 s each on 8 vCPUs (AMD EPYC).", "r²SCAN+rVV10 relaxation in our DFT code, with the learned potential PET-MAD choosing the steps, 10 runs (126 to 175 atoms): 55 to 298 s each on 16 vCPUs (AMD EPYC, Intel Xeon).", "r²SCAN+rVV10 single point in our DFT code, with a search for lower electronic states, 13 runs (126 to 175 atoms): 140 to 294 s each on 16 vCPUs (AMD EPYC).", "r²SCAN+rVV10 relaxation of a molecule in our DFT code, with the learned potential PET-MAD choosing the steps (49 atoms): 60 s on 16 vCPUs (AMD EPYC).", "r²SCAN+rVV10 single point of a molecule in our DFT code, with a search for lower electronic states (49 atoms): 68 s on 16 vCPUs (AMD EPYC).", "r²SCAN+rVV10 search for saddles and their ends in our DFT code, with the learned potential PET-MAD choosing the steps (175 atoms): 4,528 s on 16 vCPUs (AMD EPYC).", "search for the lowest product with the learned potential PET-MAD and D3(BJ) (175 atoms): 1,276 s on 16 vCPUs (AMD EPYC).", "r²SCAN+rVV10 relaxation of a molecule in our DFT code, with the learned potential PET-MAD choosing the steps, 2 runs (13 atoms): 33 to 34 s each on 8 vCPUs (AMD EPYC).", "r²SCAN+rVV10 single point of a molecule in our DFT code, with a search for lower electronic states, 2 runs (13 atoms): 31 to 41 s each on 8 vCPUs (AMD EPYC).", "rev-vdW-DF2 single point in our DFT code, with a search for lower electronic states, 2 runs (126 to 162 atoms): 59 to 89 s each on 16 vCPUs (AMD EPYC).", "RPBE single point in our DFT code, with a search for lower electronic states, 2 runs (126 to 162 atoms): 46 to 86 s each on 16 vCPUs (AMD EPYC).", "HSE06-D3(BJ) single point in our DFT code, with a search for lower electronic states, 2 runs (126 to 162 atoms): 23 to 29 s each on one H200.", "ωB97M-V single point in our DFT code, with a search for lower electronic states, 2 runs (126 to 162 atoms): 53 to 56 s each on one H200.", "rev-vdW-DF2 single point of a molecule in our DFT code, with a search for lower electronic states (49 atoms): 34 s on 16 vCPUs (AMD EPYC).", "RPBE single point of a molecule in our DFT code, with a search for lower electronic states (49 atoms): 22 s on 16 vCPUs (AMD EPYC).", "HSE06-D3(BJ) single point of a molecule in our DFT code, with a search for lower electronic states (49 atoms): 12 s on one H200.", "ωB97M-V single point of a molecule in our DFT code, with a search for lower electronic states (49 atoms): 25 s on one H200.", "rev-vdW-DF2 single point of a molecule in our DFT code, with a search for lower electronic states (13 atoms): 39 s on 8 vCPUs (AMD EPYC).", "RPBE single point of a molecule in our DFT code, with a search for lower electronic states (13 atoms): 20 s on 8 vCPUs (AMD EPYC).", "HSE06-D3(BJ) single point of a molecule in our DFT code, with a search for lower electronic states (13 atoms): 33 s on 8 vCPUs (AMD EPYC).", "ωB97M-V single point of a molecule in our DFT code, with a search for lower electronic states (13 atoms): 85 s on 8 vCPUs (AMD EPYC).", "rev-vdW-DF2 single points on 4 structures in our DFT code, with a search for lower electronic states (175 atoms): 451 s on 16 vCPUs (AMD EPYC).", "RPBE single points on 4 structures in our DFT code, with a search for lower electronic states (175 atoms): 313 s on 16 vCPUs (AMD EPYC).", "HSE06-D3(BJ) single points on 4 structures in our DFT code, with a search for lower electronic states (175 atoms): 95 s on one H200.", "ωB97M-V single points on 4 structures in our DFT code, with a search for lower electronic states (175 atoms): 247 s on one H200.", "r²SCAN+rVV10 force constants by finite differences in our DFT code, 6 runs (49 to 175 atoms): 466 to 1,728 s each on 16 vCPUs (AMD EPYC).", "r²SCAN+rVV10 force constants by finite differences in our DFT code (13 atoms): 264 s on 8 vCPUs (AMD EPYC)."]}